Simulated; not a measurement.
{"formula": "Si2Se", "space_group": "Cmcm", "property": "point defect", "of": {"defect": "Cl on Se's site"}, "method": {"name": "r²SCAN+rVV10 supercell at one k-point, searched from several starting structures in PBEsol, corrected for its size, and set against HSE06's band edges", "program": "VASP 6.6.1, with our DFT code for the band edges and the permittivity, and pydefect 0.10.1 for the correction", "known_error": "Twenty donors' levels were 0.15 eV from measured ones on average, but the seven deeper than 0.1 eV were 0.4 off and the worst 1.4; formation energies were 0.5 eV off for Schottky and Frenkel pairs, nearly all in halides, and a like calculation of neutral oxygen vacancies was 0.8 eV off; those tests had no host whose gap r²SCAN closes."}, "notes": ["Charges from +1 to −1 were calculated, in a supercell of 54 atoms whose images lie 10.8 Å apart. There, at one mean-value k-point, away from Γ, VASP relaxed eleven defect structures with PBEsol, and then, with r²SCAN+rVV10, the best at each charge that the defect held. A relaxation stops, often at its first step in the second functional, once it is predicted to gain under 4 meV more in the first or 8 meV in the second, and that gain is counted. One that runs out of steps may have up to 50 meV left. The size correction (after Kumagai and Oba) uses a static permittivity of 7.0 to 10.6 by axis, from our DFT code's perturbation theory with r²SCAN. That functional gives this crystal a direct gap of only 0.07 eV, so the permittivity is a rough one, from a coarse k-mesh that avoids the points of high symmetry."], "caution": "Some of these results are doubtful; see the notes after them.", "values": {"host_band_gap_eV": 0.5, "stable_charges": [1, 0], "transition_levels": [{"charges": "+1/0", "above_valence_band_eV": 0.1, "below_conduction_band_eV": 0.4}], "formation_energy_with_fermi_level_at_valence_band_top_eV": {"+1": 1.39, "0": 1.5, "-1": 2.08}, "formation_energy_with_fermi_level_in_mid_gap_eV": 1.5, "growth_for_these_energies": {"favours_the_defect": "most", "chemical_potentials_from_elements_at_0_K_eV": {"Cl": -1.88, "Se": -0.76}, "in_equilibrium_with": ["the phases into which the crystal would decompose, in its place", "elemental Si", "solid SiSe₂ (structure by analogy)", "solid SiCl₄ from the Materials Project"]}, "unpaired_electrons": {"+1": 0, "0": 1}}, "structure": {"cell": {"a": 3.909, "b": 19.45, "c": 3.606}, "sites": [["Si", "4c", 0, 0.0371, 0.25], ["Si", "4c", 0, 0.6048, 0.25], ["Se", "4c", 0, 0.3201, 0.25]], "relaxed_in": "r²SCAN+rVV10", "starting_structure": "a calculated one from the Alexandria database"}, "ground_state": {"method": "r²SCAN+rVV10", "program": "our DFT code", "energy_above_hull_meV_per_atom": 53, "magnetic_order": "none"}, "notes_on_the_results": {"notes": ["Aligned by the mean electrostatic potential, HSE06's valence-band top lies 0.28 eV below r²SCAN+rVV10's, and its conduction-band bottom 0.18 eV above r²SCAN+rVV10's, whose gap is 0.04 eV with the supercell's settings. Since its bands meet or nearly do, r²SCAN+rVV10's edges needn't be the same states as HSE06's, so whatever rests on them is rough. Unless it is said below, a deep level stays put while those edges move, so its depth changes by that edge's shift.", "No negative state was found to be stable in the gap (though the crossing (0/−1) lies only 0.08 eV inside the conduction band).", "At a charge of +1, it has 2 Si at 2.31 Å, where Se had 2 Si at 2.32 Å, and lies 0.3 Å off the site. At a charge of 0, with one unpaired electron and 54% of the atoms' spin on one Si, it has 1 Si at 2.10 Å, where Se had 2 Si at 2.32 Å (of which 1 Si is now 2.95 Å away), and lies 0.4 Å off the site.", "At a charge of −1 it or the atoms near it can rearrange, but the best such structure that was found misses being stable by 0.08 eV where it comes nearest: it has 1 Si at 2.08 Å, where Se had 2 Si at 2.32 Å (of which 1 Si is now 3.47 Å away), and lies 0.3 Å off the site, and one Si atom has moved 1.0 Å away from the defect's site.", "These energies put the crystal 53 meV per atom above its competing phases of other formulas, so it is taken as level with them, which narrows the chemical potentials' range or fixes them.", "Cl₂ is taken as no richer than at 1000 K and 1 bar, and all else is at 0 K. No growth is in equilibrium with so unstable a crystal. Its own atoms' chemical potentials are on average 0.05 eV higher than those that are used, and one element's may be many times that, which would shift the formation energies, but not the levels.", "The level (+1/0) lies inside r²SCAN's own valence band, and would leave the gap if it moved with that edge to HSE06's. The level (+1/0) lies so near the valence-band top that the charge +1 may not be stable. Only the nearest neighbours are listed, so longer bonds may be left out.", "The remaining notes are on the crystal's structure and ground state.", "The ground state's bands, in r²SCAN+rVV10, touch or overlap only slightly, and that functional can close a real gap."]}, "run_times": {"this_property": ["Our DFT code, r²SCAN single point, 2 runs (6 atoms): 5 s (80 k-points) and 9 s (640 k-points) on 4 vCPUs (AMD EPYC).", "Our DFT code, r²SCAN single point with band energies (6 atoms, 320 k-points, bands at 288 k-points): 5 s on 16 vCPUs (AMD EPYC).", "Our DFT code, r²SCAN single point with band energies (6 atoms, 320 k-points, bands at 4 k-points): 6 s on 4 vCPUs (AMD EPYC).", "Our DFT code, HSE06 single point with band energies, 2 runs (6 atoms, 100 k-points): 16 s (bands at 1 k-point) and 37 s (bands at 4 k-points) on 16 vCPUs (AMD EPYC).", "Our DFT code, r²SCAN single point with band energies (6 atoms, 160 k-points, bands at 4 k-points): 11 s on 4 vCPUs (Intel Xeon Platinum 8124M).", "Our DFT code, r²SCAN DFPT permittivity and Born charges with their ground state (6 atoms, 60 k-points): 2.5 min on 4 vCPUs (Intel Xeon 6975P-C).", "Our DFT code, r²SCAN DFPT Γ-point phonons with their ground state (6 atoms, 60 k-points): 5.3 min on 4 vCPUs (Intel Xeon Platinum 8488C).", "pydefect, finite-size charge corrections, 10 runs: 1 to 4 s each on 4 vCPUs, summing to 28 s.", "Its runs, timed or not, include those on the perfect crystal, and any on an element, but not those behind its hull of competing phases."]}}